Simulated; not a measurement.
{"formula": "BaTiO3", "space_group": "Pm-3m", "property": "band gap", "method": {"name": "HSE06, without phonons or spin–orbit coupling, but for the values that name the coupling", "program": "dft", "known_error": "In our tests on 25 oxides of early transition metals to which it gave 2 to 4 eV, HSE06 missed the measured gap, mostly an edge of absorption, by 0.4 eV on average, and was usually too wide."}, "notes": ["The remaining notes are on the crystal's structure and ground state.", "A measured crystal that otherwise matches it is reported with a distortion to a lower symmetry, which the calculated one lacks.", "The crystal lies 9 meV per atom above another structure of this formula, a measured one (COD 9016624) in space group R3m.", "A real form can lie above another if it is made at high pressure or temperature. DFT can also misrank two forms, as r²SCAN puts rutile above anatase, and hcp Co above bcc."], "structure": {"cell": {"a": 3.994}, "sites": [["Ba", "1a", 0, 0, 0], ["Ti", "1b", 0.5, 0.5, 0.5], ["O", "3c", 0, 0.5, 0.5]], "relaxed_in": "r²SCAN", "starting_structure": "a guess, made by putting other elements into a known structure and scaling its cell"}, "values": {"band_gap_eV": 3.22, "gap_type": "indirect", "valence_top_at": "R", "conduction_bottom_at": "Γ", "least_direct_gap_eV": 3.3, "least_direct_gap_at": "Γ", "band_gap_with_spin_orbit_eV": 3.21}, "measured": ["The measured band gap is 3.2 eV, at an unstated temperature, on a bulk sample, for the crystal whose published structure has space group P4mm (quoted by Rault et al., arXiv:1302.4603, 2013).", "A measured gap includes the effects of vibrations and of spin–orbit coupling, which usually narrow it, and an optical one is lower again by the exciton's binding. Where the gap is indirect, a value that isn't said to be direct or indirect may be the lowest direct gap.", "Measured: band gap 3.41 eV (thermal gap from high-temperature equilibrium conductivity (above 600 C), conductivity minimum vs PO2)."], "ground_state": {"method": "r²SCAN", "program": "dft", "energy_above_hull_meV_per_atom": 9, "band_gap_eV": 2.17, "magnetic_order": "none"}, "notes_on_the_results": {"notes": ["The gap with spin–orbit coupling is HSE06's, less the 0.01 eV that the coupling takes from the gap in r²SCAN on this structure.", "The remaining notes are on the crystal's structure and ground state.", "The crystal's relaxation began in space group Pnma with 20 atoms in the primitive cell, and ended within 0.03 Å of the higher symmetry of space group Pm-3m."]}, "run_times": {"this_property": ["HSE06 single point (5 atoms, 128 k-points): 6 s on 16 vCPUs (AMD EPYC).", "r²SCAN+SOC single point with band energies (5 atoms, 128 k-points, with a search for the band edges over many further k-points): 7 s on 4 vCPUs (AMD EPYC).", "Together these used 2.1 vCPU-minutes.", "Of these, the runs added for a study of the band edges with spin–orbit coupling (methods run: r²SCAN+SOC) used 28 vCPU-seconds.", "A calculation may also rest on runs that weren't added for it."]}}